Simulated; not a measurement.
{"formula": "NaIn2AlF6", "space_group": "Fm-3m", "property": "effective masses", "method": {"name": "r²SCAN without spin–orbit coupling or phonons, as the bare bands' conductivity masses, averaged over each edge's carriers at 300 K", "program": "The DFT code and BoltzTraP2 26.3.1", "known_error": "In our tests against HSE06 with spin–orbit coupling, r²SCAN's mean masses were 8% off for the electrons of 12 semiconductors and 13% off for the holes of nine, which were mostly too light."}, "notes": ["The distance to the next band is the least at one k-point, among the states within 0.1 eV of the edge.", "Spin–orbit coupling on its heavy atoms can change the masses markedly.", "The remaining notes are on the crystal's structure and ground state.", "The gap of a halide in r²SCAN is typically 25 to 35% too narrow, by our tests."], "values": {"electron_mass_mₑ": 0.47, "electron_density_of_states_mass_mₑ": 1.1, "effective_density_of_conduction_states_at_300_K_per_cm3": 3e+19, "conduction_bottom_at": "X", "distance_to_the_next_conduction_band_eV": 1.1, "hole_mass_mₑ": 2.4, "hole_density_of_states_mass_mₑ": 6.2, "effective_density_of_valence_states_at_300_K_per_cm3": 3.9e+20, "valence_top_at": "X", "distance_to_the_next_valence_band_eV": 0.0}, "structure": {"cell": {"a": 8.3}, "sites": [["Na", "4a", 0, 0, 0], ["In", "8c", 0.25, 0.25, 0.25], ["Al", "4b", 0.5, 0.5, 0.5], ["F", "24e", 0.2801, 0, 0]], "relaxed_in": "r²SCAN", "starting_structure": "a calculated one from the Alexandria database"}, "ground_state": {"method": "r²SCAN", "program": "dft", "energy_above_hull_meV_per_atom": 49, "magnetic_order": "none"}, "run_times": {"this_property": ["r²SCAN single point with band energies, 3 runs (10 atoms, 4×4×4 k-mesh): from 7 s (bands at 20 k-points) to 11 s (bands at 86 k-points) on 4 vCPUs (Intel Xeon), summing to 25 s.", "r²SCAN single point with band energies, 3 runs (10 atoms, 4×4×4 k-mesh): from 8 s (bands at 171 k-points) to 20 s (bands at 320 k-points) on 16 vCPUs (Intel Xeon), summing to 42 s.", "BoltzTraP2, band interpolation and Boltzmann transport (10 atoms, 3 bands, 370 irreducible k-points): 10 s on 4 vCPUs (Intel Xeon).", "Together these used 14 vCPU-minutes."]}}